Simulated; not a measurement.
{"formula": "Sr2BiAmO6", "space_group": "P2_1/c", "property": "magnetic ground state among collinear orders", "method": {"name": "r²SCAN", "program": "dft", "known_error": "On compounds of Ce, Yb and the actinides in our tests, it told rightly whether a magnet has a net moment or is an antiferromagnet in 29 of 41, and gave moments to 30 of 43 that have no magnetic order."}, "notes": ["The moments are spins alone, and a site's is that within a sphere whose radius is about 0.4 of its atom's shortest bond.", "A label such as O1 counts that element's sites, in the structure's order.", "The values with spin–orbit coupling rest on a further run, with no atom moved and the spins started along c. All the others leave it out.", "Nearly all the compounds of Am from which the hull is built are copies of like elements' compounds, so a missing competing phase is likelier than usual.", "A partly filled 5f shell has several states in r²SCAN, and a calculation can end in one that is up to 0.1 eV per atom above the lowest, with another gap and another ranking of the magnetic orders. In our tests against measurement, r²SCAN bound trivalent americium too weakly, by about 0.8 eV for each Am atom, and tetravalent by 0.4. So it can make americium divalent where it really isn't.", "The moments on americium are the spins alone, without the orbital moment. In trivalent americium, the usual kind, the orbital moment cancels the spin, so americium may really have no moment.", "The fillings of the 5f orbitals in these states weren't compared, so some of the difference between them may not be a coupling of the spins.", "r²SCAN puts the filled 5f levels of americium too high and the empty ones too low, so the real gap may be much wider than r²SCAN's, as it was by 1.5 to 2 eV in our tests of three dioxides.", "With spin–orbit coupling a gap in r²SCAN is usually too narrow, so it needn't be nearer the real one than the gap without."], "caution": "Some of these results are doubtful; see the notes after them.", "structure": {"cell": {"a": 5.972, "b": 6.147, "c": 10.403, "beta": 125}, "sites": [["Sr", "4e", 0.2356, 0.0495, 0.7489], ["Bi", "2a", 0, 0, 0], ["Am", "2d", 0.5, 0, 0.5], ["O", "4e", 0.1593, 0.1935, 0.4478], ["O", "4e", 0.2497, 0.7133, 0.4407], ["O", "4e", 0.366, 0.0428, 0.2604]], "relaxed_in": "r²SCAN", "starting_structure": "a guess, made by putting other elements into another crystal's structure, with its cell estimated from like compounds, by learned potentials and a fit to DFT's volumes"}, "values": {"magnetic_order": "antiferromagnetic", "kind_of_order_is_decided_in_this_method": true, "net_moment_μB_per_formula_unit": 0.0, "site_moments_μB": {"Am": [4.15, -4.15], "O1": [0.07, -0.07], "O2": [0.07, -0.07], "O3": [0.08, -0.08]}, "with_spin_orbit": {"sizes_of_spin_moments_μB": {"Am": 3.93}}, "without_it_on_the_same_k_points": {"sizes_of_spin_moments_μB": {"Am": 4.15}}, "list_of_orders": [{"order": "the ground state's order (spins opposed in all of the Am–Am pairs at 5.97 Å, half at 6.05 Å and none at 6.15 Å)", "energy_meV_per_magnetic_atom": -34}, {"order": "spins opposed in none of the Am–Am pairs at 5.97 Å, half at 6.05 Å and all at 6.15 Å", "energy_meV_per_magnetic_atom": -25}, {"order": "spins opposed in all of the Am–Am pairs at 5.97 Å, half at 6.05 Å and all at 6.15 Å", "energy_meV_per_magnetic_atom": -15.8}, {"order": "spins opposed in none of the Am–Am pairs at 5.97 Å, all at 6.05 Å and none at 6.15 Å", "energy_meV_per_magnetic_atom": -15.6}, {"order": "parallel spins", "energy_meV_per_magnetic_atom": 0}]}, "ground_state": {"method": "r²SCAN", "program": "dft", "energy_above_hull_meV_per_atom": 0}, "notes_on_the_results": {"notes": ["By their coarse meshes of k-points, the list's energies can be several meV off.", "Spins are opposed in all of the Am–Am pairs at 5.97 Å and in half at 6.04 Å. The spins form alternating (100) layers, 4.9 Å apart.", "This is the lowest state found from eight collinear starts. The list's distances and energies, per Am, are from rougher runs with fewer k-points, on the structure relaxed from parallel spins. With the two compared states relaxed and with the full k-points, this state lies 38 meV per Am below parallel spins. The list leaves out further states, from −29 up.", "The ground state's band edges weren't searched for again with spin–orbit coupling, so its gap with that may be too wide."]}}